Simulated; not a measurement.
{"formula": "CsCd2Cl5", "space_group": "Cmcm", "property": "spin–orbit splittings at the band edges", "method": {"name": "r²SCAN with spin–orbit coupling", "program": "dft", "known_error": "In our tests on 11 semiconductors with no atom heavier than tellurium, r²SCAN's split-off energies were typically 5% under the measured ones (in Carrier and Wei, arXiv:cond-mat/0403409), while its gaps are usually too narrow, and its spin splittings have had only one test against measurement (Sakano et al., arXiv:1205.3005)."}, "notes": ["The bands, and so the gap, were made self-consistent with spin–orbit coupling, with no atom moved.", "The crystal has an inversion, which with time reversal keeps every level twofold, so no band's spins are split.", "Coordinates of k are in the reciprocal axes of the conventional cell.", "The remaining notes are on the crystal's structure and ground state.", "The gap of a halide in r²SCAN+rVV10 is typically 25 to 35% too narrow, by our tests."], "values": {"r²SCAN_gap_without_the_coupling_eV": 3.52, "r²SCAN_gap_with_the_coupling_eV": 3.52, "valence_top_at": "zone-boundary point k = (0, 1, 0)", "conduction_bottom_at": "Γ", "valence_spin_splitting_meV": 0, "valence_spin_splitting_coefficient_α_eV_Å": 0, "conduction_spin_splitting_meV": 0, "conduction_spin_splitting_coefficient_α_eV_Å": 0}, "structure": {"cell": {"a": 5.554, "b": 11.962, "c": 13.255}, "sites": [["Cs", "4c", 0, -0.0012, 0.25], ["Cd", "8f", 0, 0.3522, 0.0584], ["Cl", "4c", 0, 0.2886, 0.25], ["Cl", "8f", 0, 0.1593, 0.5284], ["Cl", "8f", 0, 0.4447, 0.6187]], "relaxed_in": "r²SCAN+rVV10", "starting_structure": "a calculated one from the Alexandria database"}, "ground_state": {"method": "r²SCAN+rVV10", "program": "dft", "energy_above_hull_meV_per_atom": 44, "magnetic_order": "none"}, "notes_on_the_results": {"notes": ["Without the coupling, neither edge is a threefold level that lies clear of the other bands, so no split-off energy is given."]}, "run_times": {"this_property": ["r²SCAN single point, 2 runs (16 atoms): 21 s (24 k-points) and 28 s (120 k-points) on 4 vCPUs (Intel Xeon).", "r²SCAN single point with band energies (16 atoms, 24 k-points, bands at 50 k-points): 16 s on 16 vCPUs (Intel Xeon).", "r²SCAN single point with band energies (16 atoms, 24 k-points, bands at 15 k-points): 23 s on 4 vCPUs (Intel Xeon).", "r²SCAN+SOC single point with band energies (16 atoms, 24 k-points, with a search for the band edges over many further k-points): 40 s on 16 vCPUs (Intel Xeon).", "Together these used 20 vCPU-minutes."]}}